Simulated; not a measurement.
{"property": "capture of carriers at a defect's level", "host": "4H-SiC", "formula": "SiC", "space_group": "P6_3mc", "defect": "an interstitial Co", "symbol": "Co_i", "level": "(0/-1)", "series": ["Capture at the levels of Co_i in 4H-SiC", "Capture at the (0/-1) level of Co_i in 4H-SiC, alone and with a neighbouring defect", "Capture at the (0/-1) level of interstitials in 4H-SiC", "Capture at the (0/-1) level of interstitial Co, in several hosts"], "method": "Every value is calculated by DFT, and not measured, in our plane-wave PAW DFT code. Each is under its method's name: the screened hybrid HSE06; DD-r²SCAN, which is r²SCAN with a share of 1/ε∞ = 0.151 of unscreened exact exchange; the middle-range hybrid HISS; or plain r²SCAN, whose gap is too narrow. The cell has 160 sites, on r²SCAN's lattice, with a shifted 2×2×2 k-mesh and smooth cutoffs centred on 390 eV (HSE06 and HISS) and 510 eV (DD-r²SCAN and r²SCAN). Each charge's start came from a search of many sites, shapes and spins in r²SCAN and HSE06. HSE06 relaxed those starts. To find two states that a downhill path joins, one charge's structure is then given the other charge and relaxed. Each method relaxed both states at those spins, and followed each along the line through the minima, with closed shells kept unpolarised. Lower electronic states were searched for at both minima's structures, and not at the other points. The points take a looser SCF tolerance than the default, which moved a test's energy by under 0.2 meV. Where the carrier leaves its orbital on the defect, the difference of the two curves is extended as a straight line. Levels have Kumagai and Oba's correction (Phys. Rev. B 89, 195205), and count from that method's own band edges. The ions beyond the cell are added, as a second vibration that a point charge displaces, to the relaxation energies, Huang–Rhys factors, light, barriers and cross-sections. Cross-sections follow Alkauskas, Yan and Van de Walle (Phys. Rev. B 90, 075202), on each method's anharmonic curves. All take HSE06's electron–phonon coupling with the bands within 26 meV of the edge, uncorrected for the cell's charge, and a point charge's Sommerfeld factor at HSE06's harmonic mean mass. That analysis is by our own code. There is no spin–orbit coupling, dispersion term, vibrational entropy or narrowing of the gap by vibrations.", "lab_check": {"result": "This kind missed most of the marks that were set before it was compared with measurements. Only its levels passed. The figures are HSE06's, mostly for Si, Ge and GaN, and no gate oxide or silicon nitride was checked.", "levels": "Passed in HSE06 and DD-r²SCAN, and missed in the other two. 55 of 57 were found, and missed by 0.13 eV on average (10% of the gap), and by up to 0.67. DD-r²SCAN's missed by 0.13, HISS's by 0.18 and r²SCAN's by 0.28. Differences within a host missed by 0.14 eV, which is 90% of their mean size, though those over 0.2 eV had the right sign in 93% of pairs. The only three in oxides (Ga₂O₃ and ZnO) were all about 0.4 eV too shallow (34 to 71% of their depth). HSE06's gaps of GaN and AlN are 8% too narrow, and the other hybrids' 5 to 16% too wide. Oxides' gaps may be further off.", "relaxation_energies": "Missed. 20 were too large by 0.17 eV on average (53% of the measured mean), as an offset and not a factor, and the other hybrids' were larger still. In GaN about 0.07 eV of that comes from how the measured ones are defined. Changes within a host were good to 28%, and those over 0.1 eV had the right sign in 96% of pairs. Ten phonon energies were 37% too low, largely as they leave out the ions beyond the cell.", "light": "Missed. All 16 energies were too low, by 0.45 eV on average (17%; DD-r²SCAN's missed by 12% and HISS's by 11%) and by up to 1.3 in ZnO, though changes over 0.2 eV within a host all had the right sign. Ten widths in GaN were within 11% on average, but their order was unreliable.", "cross_sections": "Missed badly. 30 of 44 got a value. The 16 that release under three times their relaxation energy were off by a median factor of 10, and by up to 10⁵. The other 14 were off by a median factor of about 6,000, and by up to 10¹⁰ or more, nearly all too low, as were all 7 at attractive centres.", "barriers": "Missed. The cross-sections' own had a value for only 11, which missed by 0.02 eV on average, or as much as their size. Of the 16 classical barriers on the curves, 8 were under 0.1 eV, and the rest were 0.12 to 2.3 eV. So a high barrier or a small cross-section here doesn't show that the real capture is slow."}, "known_error": "A random sample, of 69 levels of 25 defects, was repeated in HSE06 in a cell about twice as large, at one k-point. In gaps over 2 eV the levels moved by 0.3% of the gap on average, the relaxation energies by 1.5% of their mean and the barriers by 5% of theirs. In narrower gaps those were 1.3%, 7% and 27%, the last mostly in a few cases. Cross-sections typically moved under twofold, but at worst by over 10⁵ (in Ge). By the later, fuller set of those repeats, about one in nine distances between the minima, and one in seven Huang–Rhys factors, moved by 10% or more. Searching 26 crossings in all coordinates changed their barriers by about 20% of their mean, and lowered 5 by over 0.1 eV. In a small cell, VASP's HSE06 repeated 172 sums of the two relaxation energies to 0.3% of their mean in the wider gaps, and to 0.5% in the narrower. In one more it ended in another electronic state, and was 55% higher. A barrier that rests on an extended curve is rough. Searching 47 defects again, with three times the random moves, found a state that was over 0.1 eV lower at 5 of their 154 stable charges (3%), all in oxides.", "definitions": "Q is the mass-weighted distance along the straight line from the higher charge's minimum (x = 0) to the lower's (x = 1). A charge's relaxation energy is its energy at the other's structure above its own minimum. Its phonon energy is from the cell's curvature along Q about that minimum, and its Huang–Rhys factor counts the phonons in its relaxation. A barrier on the curves is the least classical energy at which the two states meet, with the carrier at its band's edge. Tunnelling or a crossing off the line can make a real activation energy far lower, and a repulsive centre's field adds to it. Marcus's is (released − λ)²/4λ, for the mean relaxation energy λ, where the two are within twofold. A capture is inverted if it releases more than the final charge's relaxation energy. Light's energies are vertical ones, between the level and that band's edge. They're given where they lie in the gap and both charges keep the carrier on the defect, and don't show that it glows. A width is at half height, for a Gaussian. It takes one vibration along the line for all those in the cell, and so is narrower than they would give wherever soft and stiff ones both take part. A cross-section is for direct capture by many phonons alone, into one final structure, and is the coefficient over √(3kT/m), with the density-of-states mass. It leaves out capture through excited or hydrogen-like states, other vibrations, Auger capture and light, so a real one can be far larger. The carrier is taken to be in its band, though many oxides trap holes by themselves. A host's atom between the sites, with an empty site beside it, has sometimes just swung aside by about 1 Å, with its bonds whole. A small v is a vacancy.", "notes_with_values_in_HSE06_unless_they_name_another_method": ["Some of these results are doubtful; see the notes after them."], "band_gap_eV": {"HSE06": 3.14, "DD-r²SCAN": 3.5, "HISS": 3.68, "r²SCAN": 2.61}, "level_above_valence_band_eV": {"HSE06": 2.04, "DD-r²SCAN": 2.17, "HISS": 2.57, "r²SCAN": 1.38}, "distance_between_the_minima_u½Å": {"HSE06": 0.78, "DD-r²SCAN": 0.78, "HISS": 0.81, "r²SCAN": 0.81}, "longest_move_of_an_atom_Å": {"HSE06": 0.05, "DD-r²SCAN": 0.05, "HISS": 0.05, "r²SCAN": 0.06}, "part_of_each_relaxation_energy_from_ions_beyond_the_cell_eV": 0.09, "states": [{"charge": 0, "net_spin_μB": 1, "structure_in_HSE06": "One Co lies between the sites, with 4 C at 1.96 to 2.02 Å and 6 Si at 2.21 to 2.31 Å.", "relaxation_energy_eV": {"HSE06": 0.35, "DD-r²SCAN": 0.36, "HISS": 0.39, "r²SCAN": 0.32}, "phonon_energy_meV": {"HSE06": 59, "DD-r²SCAN": 60, "HISS": 61, "r²SCAN": 54}, "Huang_Rhys_factor": {"HSE06": 5.2, "DD-r²SCAN": 5.3, "HISS": 5.7, "r²SCAN": 5.0}}, {"charge": -1, "net_spin_μB": 0, "structure_in_HSE06": "One Co lies between the sites, with 4 C at 1.99 to 2.01 Å and 6 Si at 2.21 to 2.23 Å.", "relaxation_energy_eV": {"HSE06": 0.33, "DD-r²SCAN": 0.34, "HISS": 0.37, "r²SCAN": 0.32}, "phonon_energy_meV": {"HSE06": 59, "DD-r²SCAN": 60, "HISS": 61, "r²SCAN": 56}, "Huang_Rhys_factor": {"HSE06": 4.9, "DD-r²SCAN": 4.9, "HISS": 5.3, "r²SCAN": 4.8}}], "electron_capture": {"reaction": "Co_i(0) + e⁻ → Co_i(-1)", "centre": "neutral", "energy_released_eV": {"HSE06": 1.1, "DD-r²SCAN": 1.34, "HISS": 1.11, "r²SCAN": 1.23}, "Marcus's_barrier_eV": {"HSE06": 0.42, "DD-r²SCAN": 0.7, "HISS": 0.36, "r²SCAN": 0.65}, "emitted_light_eV": {"HSE06": 0.76, "DD-r²SCAN": 1.0, "HISS": 0.75, "r²SCAN": 0.91}, "its_width_at_0_K_eV": {"HSE06": 0.36, "DD-r²SCAN": 0.37, "HISS": 0.38, "r²SCAN": 0.35}, "absorbed_light_that_frees_the_carrier_eV": {"HSE06": 1.45, "DD-r²SCAN": 1.7, "HISS": 1.5, "r²SCAN": 1.55}, "doubts_on_the_cross_section": "In HSE06 the capture releases over three times its relaxation energy, where one vibration gives far too little, and other routes usually take over.", "direct_multiphonon_cross_section_at_300_K_cm²": {"HSE06": 2.2e-18, "DD-r²SCAN": 6e-20, "HISS": 3.6e-18, "r²SCAN": 1.6e-19}, "its_range_among_the_hybrids_in_decades": 1.8, "in_HSE06": {"coupling_eV_per_u½Å": 0.03, "coupling_taken_at": "Co_i(-1)", "Sommerfeld_factor_at_300_K": 1.0, "coefficient_at_300_K_cm³_per_s": 4.3e-11, "cross_section_cm²": {"150 K": 2.1e-18, "450 K": 3.2e-18}, "its_activation_energy_near_300_K_eV": 0.02}}, "hole_capture": {"reaction": "Co_i(-1) + h⁺ → Co_i(0)", "centre": "attractive", "energy_released_eV": {"HSE06": 2.04, "DD-r²SCAN": 2.17, "HISS": 2.57, "r²SCAN": 1.38}, "barrier_rests_on_an_extended_curve_in": "HSE06, DD-r²SCAN, HISS and r²SCAN", "barrier_on_the_curves_eV": {"HISS": "over 2.5"}, "Marcus's_barrier_eV": {"HSE06": 2.12, "DD-r²SCAN": 2.35, "HISS": "over 2.5", "r²SCAN": 0.89}, "emitted_light_eV": {"HSE06": 1.69, "DD-r²SCAN": 1.81, "HISS": 2.18, "r²SCAN": 1.06}, "its_width_at_0_K_eV": {"HSE06": 0.38, "DD-r²SCAN": 0.39, "HISS": 0.41, "r²SCAN": 0.36}, "absorbed_light_that_frees_the_carrier_eV": {"HSE06": 2.38, "DD-r²SCAN": 2.51, "HISS": 2.93, "r²SCAN": 1.7}, "doubts_on_the_cross_section": "In HSE06 the capture releases over three times its relaxation energy, where one vibration gives far too little, and other routes usually take over. With the coupling at Co_i(-1) instead, HSE06 gives 1.9e-23 cm². An attractive centre often captures much faster through its hydrogen-like states.", "direct_multiphonon_cross_section_at_300_K_cm²": {"HSE06": "under 1e-24", "DD-r²SCAN": "under 1e-24", "HISS": "under 1e-24", "r²SCAN": 2.5e-20}, "in_HSE06": {"coupling_eV_per_u½Å": 0.0062, "coupling_taken_at": "Co_i(0)", "Sommerfeld_factor_at_300_K": 13.0}}, "agreement_between_methods": {"the_level_lies": {"in the gap's upper half": "HSE06, DD-r²SCAN, HISS and r²SCAN"}, "the_lower_barrier_on_the_curves_is": {"the electron's": "HSE06, DD-r²SCAN, HISS and r²SCAN"}, "the_electron's_capture_is": {"inverted": "HSE06, DD-r²SCAN, HISS and r²SCAN"}, "the_hole's_capture_is": {"inverted": "HSE06, DD-r²SCAN, HISS and r²SCAN"}, "range_of_λ_among_the_hybrids_as_percent_of_its_mean": 10}, "atoms_in_HSE06": {"orbital_that_takes_the_carrier": "By Löwdin's projections at x = 0.5 and one k-point, which can make like atoms differ, it has 64% on Co1 (mostly d), and 2% on the half of the atoms that is furthest from the defect.", "bonds_and_near_distances_that_change_most_Å_from_0_to_-1": ["Si6–Co1 2.309 → 2.229", "Si5–Co1 2.304 → 2.229", "Si1–C1 2.023 → 1.949", "Si2–C2 2.018 → 1.951", "Si4–Co1 2.260 → 2.212", "C4–Si3 1.987 → 1.944"], "columns": "atom | place at x = 0, in Å from the defect's middle | move to x = 1, in Å | moments at x = 0 and 1, in μB | Bader charges likewise", "nearest_atoms": ["Co1 | 0.00 0.00 0.00 | -0.01 -0.02 -0.03 | 0.84 0.00 | -0.11 -0.47", "C1 | 1.60 -0.98 0.58 | 0.03 0.02 0.04 | 0.04 0.00 | -2.74 -2.81", "C2 | -1.61 -0.98 0.58 | -0.03 0.02 0.04 | 0.04 0.00 | -2.74 -2.81", "C3 | 0.00 1.88 0.62 | 0.00 -0.02 0.00 | 0.00 0.00 | -2.80 -2.81", "C4 | 0.00 -0.05 -2.02 | 0.00 0.03 -0.03 | 0.02 0.00 | -2.77 -2.81", "Si1 | 1.57 0.93 1.25 | 0.00 -0.04 -0.02 | 0.01 0.00 | 2.78 2.79", "Si2 | -1.58 0.92 1.25 | 0.00 -0.03 -0.02 | 0.01 0.00 | 2.78 2.79", "Si3 | 0.00 1.82 -1.33 | 0.00 -0.03 0.00 | 0.01 0.00 | 2.81 2.80", "Si4 | -0.01 -1.87 1.27 | 0.00 0.04 -0.03 | 0.00 0.00 | 2.80 2.79", "Si5 | 1.60 -0.94 -1.37 | -0.03 0.02 0.03 | 0.00 0.00 | 2.83 2.80", "Si6 | -1.61 -0.94 -1.37 | 0.03 0.02 0.03 | 0.00 0.00 | 2.83 2.80"]}, "curves_in_HSE06": {"columns": "x | Q in u½Å | the cell's energy in eV above its own minimum, of Co_i(0) | of Co_i(-1). Brackets mark a point that the curve leaves out, as one charge's electrons are changing their state there or before it, and a dash one that wasn't obtained.", "points": ["-3.39 | -2.65 | 2.589 | 4.017", "-1.57 | -1.23 | 0.590 | 1.497", "-0.74 | -0.58 | 0.135 | 0.716", "0.00 | 0.00 | 0.000 | 0.245", "0.25 | 0.20 | 0.016 | 0.140", "0.50 | 0.39 | 0.064 | 0.063", "0.75 | 0.59 | 0.146 | 0.016", "1.00 | 0.78 | 0.260 | 0.000", "1.74 | 1.37 | (0.697) | 0.150", "2.47 | 1.94 | – | 0.617", "3.19 | 2.50 | – | 1.418", "3.90 | 3.06 | – | 2.620"]}, "host_crystal": {"primitive_cell_Å": ["3.0779 0.0000 0.0000", "-1.5390 2.6655 0.0000", "0.0000 0.0000 10.0772"], "supercell_matrix": [[0, 4, 0], [2, -1, -1], [-5, -2, 0]], "nearest_image_Å": 12.3, "means_over_directions_in_r²SCAN": {"optical_permittivity": 6.64, "static_permittivity": 10.0, "mean_longitudinal_optical_phonon_meV": 121}, "masses_of_one_band_and_valley_in_HSE06": {"electron": {"density_of_states": 0.35, "harmonic_mean": 0.34}, "hole": {"density_of_states": 1.6, "harmonic_mean": 0.68}}}, "notes_on_the_results": {"notes_with_values_in_HSE06_unless_they_name_another_method": ["Co_i(0) is never the lowest charge (a negative U), by at least 0.00 eV: +1 and -1 are equal at 2.05 eV from the valence band's edge."]}, "run_times": ["HSE06 relaxation and search for lower electronic states in our DFT code, 3 runs (161 atoms): 23 to 52 s each on one H100.", "HSE06 in our DFT code: both charges' relaxations, the points of both curves, and the searches for lower electronic states (161 atoms): 208 s on one H100.", "HSE06 relaxation of the perfect supercell, and band edges in the primitive cell, in our DFT code (160 atoms): 12 s on one H200.", "HSE06 electron–phonon couplings with the band edges in our DFT code (161 atoms): 149 s on one H100.", "DD-r²SCAN in our DFT code: both charges' relaxations, the points of both curves, and the searches for lower electronic states (161 atoms): 329 s on one H100.", "DD-r²SCAN relaxation of the perfect supercell, and band edges in the primitive cell, in our DFT code (160 atoms): 15 s on one H200.", "HISS in our DFT code: both charges' relaxations, the points of both curves, and the searches for lower electronic states (161 atoms): 253 s on one H100.", "HISS relaxation of the perfect supercell, and band edges in the primitive cell, in our DFT code (160 atoms): 33 s on one H200.", "r²SCAN in our DFT code: both charges' relaxations, the points of both curves, and the searches for lower electronic states (161 atoms): 2,363 s on 32 vCPUs (AMD EPYC 9755).", "r²SCAN relaxation of the perfect supercell, and band edges in the primitive cell, in our DFT code (160 atoms): 17 s on 32 vCPUs (AMD EPYC)."]}